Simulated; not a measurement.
{"material": "amorphous As₃₁Se₆₉", "nominal_atomic_percent": {"As": 31.0, "Se": 69.0}, "how_its_cells_were_made": "A learned potential (a NEP) cooled 6 melts of about 100 atoms (starting temperature 1200 K) at 0.7 K/ps, under 0.3 GPa, and another, PET-MAD, annealed them. VASP, in r²SCAN+rVV10 without spin, then relaxed each glass's atoms and volume at 0 K. The melts were cooled under a load, which was chosen to bring six trial glasses near their measured densities. So fast a quench leaves more disorder than a real glass has, and the composition may really crystallise or unmix.", "cell": "Number 5 of 6. One cell's values scatter about the glass's.", "atoms_in_the_cell": {"As": 30, "Se": 67}, "structure": {"method": "A learned potential's quench, last relaxed in r²SCAN+rVV10 by our DFT code.", "cubic_cell_side_angstrom": 14.129, "positions_angstrom": {"As": [[0.49, 12.95, 11.71], [11.79, 0.08, 7.92], [11.64, 3.74, 7.79], [6.38, 9.98, 6.71], [0.04, 8.01, 7.19], [11.48, 11.52, 10.17], [0.43, 9.36, 3.49], [13.35, 5.14, 13.96], [2.05, 10.88, 5.6], [2.4, 3.69, 12.15], [4.42, 7.58, 10.08], [3.97, 13.67, 4.84], [9.72, 8.91, 12.56], [3.3, 10.36, 12.04], [9.67, 13.92, 14.11], [4.28, 1.56, 10.19], [0.38, 1.52, 0.21], [5.17, 6.28, 2.5], [9.32, 0.99, 3.28], [11.68, 7.99, 1.76], [3.07, 3.89, 3.54], [8.84, 12.2, 5.18], [0.12, 13.89, 5.39], [11.65, 5.78, 4.88], [5.76, 8.45, 13.74], [12.23, 2.35, 4.4], [7.95, 7.3, 9.08], [4.48, 3.56, 1.44], [5.9, 0.21, 1.31], [1.12, 0.52, 8.46]], "Se": [[8.27, 5.67, 13.62], [10.43, 11.24, 12.34], [3.38, 8.29, 13.29], [7.71, 1.8, 9.89], [4.5, 6.74, 7.82], [10.09, 13.34, 9.37], [6.6, 5.76, 4.4], [2.92, 9.46, 9.81], [2.3, 2.52, 9.23], [2.3, 8.64, 6.69], [7.33, 10.44, 4.52], [8.95, 9.34, 0.61], [1.03, 10.82, 12.7], [13.95, 6.18, 5.66], [10.37, 9.53, 9.4], [8.55, 4.04, 10.23], [11.32, 10.39, 1.8], [12.81, 13.86, 0.14], [7.02, 11.65, 13.82], [10.85, 3.68, 10.09], [3.77, 1.24, 1.72], [8.11, 8.26, 6.86], [3.87, 10.32, 4.17], [10.24, 5.47, 6.85], [8.88, 12.79, 2.81], [4.69, 3.35, 5.25], [1.95, 0.39, 12.85], [6.36, 5.51, 8.56], [8.8, 6.32, 1.68], [0.33, 5.22, 9.53], [11.39, 0.27, 12.46], [13.48, 11.28, 2.61], [1.71, 5.91, 11.38], [2.56, 9.55, 2.35], [2.63, 4.64, 0.29], [0.14, 2.18, 5.71], [14.07, 7.74, 1.79], [10.95, 7.93, 4.19], [7.7, 13.67, 12.41], [13.6, 3.57, 2.76], [5.78, 8.55, 2.05], [5.93, 1.84, 8.38], [13.21, 1.22, 9.55], [4.91, 12.32, 0.35], [6.2, 1.14, 13.13], [12.36, 14.1, 3.92], [13.27, 7.2, 9.36], [12.08, 8.36, 12.87], [13.09, 10.1, 6.87], [3.51, 1.51, 6.19], [7.37, 11.84, 7.86], [3.05, 6.3, 3.6], [10.38, 1.83, 6.99], [3.58, 12.31, 6.84], [6.48, 8.95, 10.01], [7.28, 1.62, 4.2], [8.14, 4.51, 3.1], [11.89, 6.07, 12.26], [5.96, 6.08, 13.33], [1.88, 12.75, 9.75], [1.8, 13.43, 3.71], [7.25, 13.7, 6.18], [11.79, 4.64, 1.66], [13.39, 3.01, 12.78], [10.78, 9.47, 7.06], [9.14, 1.84, 0.94], [4.72, 3.6, 11.41]]}}, "density": {"method": "The volume that VASP's r²SCAN+rVV10 gave after the learned potential's quench.", "known_error": "It was about 4% under the measured density in 32 chalcogenide glasses and films.", "g_per_cm3": 4.44}, "thermal_conductivity": {"method": "Calculated by the harmonic theory of Allen and Feldman, in r²SCAN+rVV10 without spin, by our plane-wave PAW DFT code. That relaxed the cell's atoms again at its volume, to 0.003 eV/Å, and found its force constants by perturbation theory, at 300 eV and Γ. They were interpolated to 4×4×4 wavevectors, with the long-ranged forces of the Born charges. A mode's diffusivity sums its couplings to the others by the heat flux, and we gave that sum's delta function a Gaussian's standard deviation of 0.38 meV, which is four spacings of the lower half of the modes. The modes have Bose–Einstein statistics, and the structure is frozen at every temperature. Anharmonicity, the long free paths of sound waves, any electrons' heat and a film's interfaces are left out.", "known_error": "It usually reads low, and it failed its check on changes. For about 35 chalcogenide glasses and films at room temperature, it gave a median of about 0.75 of the measured value, and 0.6 to 1.15 for eight in ten. Most bulk selenides read about 0.7, as did Ge₂Sb₂Te₅, the best-measured film, while one laboratory's films and two Te-rich glasses mostly read high. It followed the changes among bulk Ge–Ga–Se glasses, but among like tellurides it did worse than assuming none. Other temperatures are unchecked, and many such glasses soften or crystallise below 600 K.", "at_300_k_w_per_m_k": 0.162, "along_x_y_and_z_at_300_k_w_per_m_k": [0.154, 0.173, 0.159], "by_temperature_w_per_m_k": {"100 K": 0.145, "150 K": 0.155, "200 K": 0.159, "250 K": 0.161, "300 K": 0.162, "400 K": 0.163, "500 K": 0.164, "600 K": 0.164}}, "dielectric_response": {"method": "Perturbation theory in r²SCAN+rVV10 by our DFT code, on one shifted k-point, with the ions' part from the harmonic modes at Γ. One soft mode can dominate that part in a cell.", "known_error": "These weren't checked against measurements, and defect levels in a quenched cell's gap can inflate them. In 99 chalcogenide cells the electronic constant was a median 6% above that of a method in VASP, and the static one 9%. In this cell, the program warned that the k-points may be too few for this response.", "electronic_dielectric_constant": 9.2, "static_dielectric_constant": 15.8, "mean_born_charges_e": {"As": 1.81, "Se": -0.81}}, "run_times": ["r²SCAN+rVV10 relaxation, perturbation theory with a field and Allen–Feldman sums in our DFT code (97 atoms): 1,231 s on 16 vCPUs (AMD EPYC)."]}